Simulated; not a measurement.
{"formula": "W2Ru5Ir", "space_group": "Amm2", "property": "orbital make-up of the electronic states", "method": {"name": "r²SCAN, with Löwdin's projections of the states", "program": "our DFT code", "known_error": "In our tests on 61 crystals, our DFT code and VASP agreed within 0.05 eV on a centre and 1 point on a share nine times in ten, but another choice of orbitals often changes a share by 10 to 60% of itself, and typically moves a centre by 0.1 eV, or by 0.3 for an early metal's d and 0.7 for a metal's p."}, "notes": ["Our DFT code projects the states on free atoms' orbitals, made orthogonal by Löwdin's method, and our own script averages over energy, so counts and shares are approximate.", "A shell's centre is the mean energy of the middle 80% of its filled states, over all its element's atoms, and its marks are the means around their 10% and 90% points. Its count includes its share of the bonds, so a formally empty shell has one too.", "Energies are from the Fermi level, and states are counted down to −12 eV, or −17 for W 5d. A shell may have gaps between its marks, so its centre is a mean and needn't be a level. Weight in a distant band can pull a mark far out, and the centre too.", "Densities of states are of both spins, and are converged to about 5%, except beside narrow peaks and in dips. Those at the Fermi level are averaged over about 0.1 eV, so beside a steep edge they take in its tail.", "The rest of the states lies in shells that aren't named, such as most elements' outer s, or in no orbital, as between the atoms. Most metals' empty p shells aren't projected on, so their neighbours' counts and shares take in part of that weight.", "These states are calculated without spin–orbit coupling, which would split Ir 5d and W 5d."], "structure": {"cell": {"a": 4.344, "b": 5.477, "c": 9.481}, "sites": [["W", "2a", 0, 0, 0], ["W", "2b", 0.5, 0, 0.3314], ["Ru", "2a", 0, 0, 0.4983], ["Ru", "4d", 0, 0.2487, 0.2473], ["Ru", "4e", 0.5, 0.2481, 0.0828], ["Ir", "2b", 0.5, 0, 0.8313]], "relaxed_in": "r²SCAN", "starting_structure": "a calculated one from the Open Quantum Materials Database"}, "values": {"filled_shells": {"W 5d": {"electrons_per_atom": 4.8, "centre_eV": -2.98, "lower_mark_eV": -5.6, "upper_mark_eV": -0.5}, "Ru 4d": {"electrons_per_atom": 7.2, "centre_eV": -2.87, "lower_mark_eV": -5.4, "upper_mark_eV": -0.7}, "Ir 5d": {"electrons_per_atom": 7.8, "centre_eV": -3.63, "lower_mark_eV": -5.8, "upper_mark_eV": -1.0}}, "states_at_the_fermi_level_per_eV_per_atom": 0.72, "mean_states_per_eV_per_atom_in_ranges_from_the_fermi_level": {"−1.5 to 0 eV": 1.16, "−0.3 to 0 eV": 1.07, "0 to 0.3 eV": 0.62, "0 to 1.5 eV": 0.53}, "shares_at_the_fermi_level_percent": {"Ru 4d": 66, "W 5d": 15, "Ir 5d": 8, "the rest": 11}, "states_at_the_fermi_level_per_eV_per_atom_of_its_element": {"W 5d": 0.43, "Ru 4d": 0.77, "Ir 5d": 0.45}}, "ground_state": {"method": "r²SCAN", "program": "our DFT code", "energy_above_hull_meV_per_atom": 0, "magnetic_order": "none"}, "notes_on_the_results": {"notes": ["Within 1.5 eV of the Fermi level the density of states, per eV and atom and averaged over about 0.1 eV, is highest (1.49) at the lower end of that range. Within 1.5 eV of the Fermi level it is lowest (0.42) at +0.55 eV."]}, "run_times": {"this_property": ["Our DFT code, r²SCAN single point with density of states (8 atoms, 8×8×8 k-mesh, 2,940-point k-mesh for the density of states): 40 s on 16 vCPUs (AMD EPYC)."]}}